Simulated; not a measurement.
{"material": "rutile TiO₂ with 4 Mg for Ti and 8 Ta for Ti in 12 formula units, in the lowest arrangement found, stress-free", "wanted": "its energy against competing phases", "series": ["rutile TiO₂ with n times 1 Mg for Ti and 2 Ta for Ti, in the lowest arrangement found, stress-free: the share changes", "rutile TiO₂ with 4 Mg for Ti and 8 M for Ti in 12 formula units, in the lowest arrangement found, stress-free: M changes", "rutile TiO₂ with 4 Mg for Ti in 12 formula units, made neutral, in the lowest arrangement found, stress-free: what makes it neutral changes", "rutile TiO₂ with 4 M for Ti and 8 Ta for Ti in 12 formula units, in the lowest arrangement found, stress-free: M changes"], "method": "Plane-wave PAW DFT in VASP 6.6.1 (a patched build, r10), at 0 K and without spin, in a neutral periodic cell, Mg₄Ta₈O₂₄. It has a cutoff of 600 eV, mostly the GW potentials, a correction for Pulay stress, and 8 k-points, moved a quarter of a step off Γ. The learned potential PET-MAD relaxed all 28 distinct arrangements of the added and missing atoms. It then searched for distortions from 202 shaken starts, and PBEsol relaxed its lowest minimum. The arrangements had two searches, of which the second and longer favoured symmetric ones, and replaced the first only if PBEsol put it 3 meV per formula unit lower. As the cell repeats, its added Ta and Mg atoms form an endless network of sites under 4.7 Å apart. Each functional relaxed the atoms and the lattice itself, and went on downhill wherever a vibration at Γ was unstable, alone or with a strain, whose stiffness was taken from the learned potential. So only distortions with this cell's period were tried. Each other phase has its own search and relaxations, in a cell and on a k-mesh of its own. The α-PbO₂-type cell had no test of its vibrations in DFT. HSE06's energies are for the r²SCAN+rVV10 structures, as PBEsol's on a fine k-mesh plus the hybrid's change from it on a coarse one.", "definitions": "A formula unit is that of the undoped host, TiO₂, with its share of any added or missing atoms. Energies have no zero-point or thermal part, and no surfaces. A cell's framework is the bonds of the cations on Ti's sites, up to 1.3 times each one's mean length. The cell counts as its phase while it keeps most of the ideal framework's bonds, gains few others, and keeps roughly its shape, so it may be tilted, distorted, or rebuilt around a dopant. Coordinations are Hoppe's effective ones.", "known_errors": ["Against measurements, where the first method is judged by marks that were set beforehand.", "The enthalpy from undoped rutile to anatase, brookite and α-PbO₂-type TiO₂, in r²SCAN+rVV10, PBEsol, the LDA and HSE06: 3 changes are off by 169%, 287%, 240% and 305% of their mean size (mark 50%); the sign is right in 0, 0, 0 and 0 of 3 (mark 100%). That misses.", "Every method here puts undoped anatase, brookite and α-PbO₂-type TiO₂ below rutile, though all three are measured to lie above it.", "In four cases, finer k-meshes moved these energies by up to 1.5 meV per formula unit (6% of that difference), and HSE06's by up to 4 meV (1% of that one).", "A doped cell is one arrangement, and not an average over them. So the arrangement, and the cell's shape, can decide the sign of a change, and of a trend with the share.", "The learned potential slightly favours polar forms. Of the first 135 cells that were searched again from another seed, two ended lower, by 1 and 4 meV per formula unit. "], "the anatase phase's energy over the rutile one's, in meV per formula unit": {"r²SCAN+rVV10": 117.2, "PBEsol": 56.5, "LDA": 94.2, "HSE06": 23.1, "methods_agree_on_the_sign": "yes"}, "the α-PbO₂-type phase's energy over the rutile one's, in meV per formula unit": {"r²SCAN+rVV10": 30.4, "PBEsol": 31.4, "LDA": 29.9, "HSE06": 38.0, "methods_agree_on_the_sign": "yes"}, "changes": {"from": "rutile TiO₂, stress-free", "the anatase phase's energy over the rutile one's, in meV per formula unit": {"r²SCAN+rVV10": 121.5, "PBEsol": 119.3, "LDA": 128.8, "HSE06": 114.4, "methods_agree_on_the_sign": "yes"}, "the α-PbO₂-type phase's energy over the rutile one's, in meV per formula unit": {"r²SCAN+rVV10": 57.0, "PBEsol": 53.8, "LDA": 58.4, "HSE06": 44.2, "methods_agree_on_the_sign": "yes"}}, "each_phase_in_r²SCAN+rVV10": {"rutile": {"space_group": "P4_2/mnm", "a_b_c_A": [4.709, 4.709, 3.058], "volume_per_formula_unit_A3": 33.91, "mean_bond_A_and_coordination": {"Ta": [1.984, 6.0], "Mg": [2.082, 6.0]}, "framework's_bonds": {"ideal": 72, "lost": 0, "new": 0}, "largest_shift_from_an_ideal_site_A": 0.09, "HSE06_gap_eV": 4.43}, "anatase": {"space_group": "P-1", "a_b_c_A": [3.88, 3.894, 9.952], "volume_per_formula_unit_A3": 37.59, "mean_bond_A_and_coordination": {"Ta": [1.969, 5.7], "Mg": [2.063, 5.8]}, "framework's_bonds": {"ideal": 72, "lost": 0, "new": 0}, "largest_shift_from_an_ideal_site_A": 0.14, "HSE06_gap_eV": 4.92}, "α-PbO₂-type": {"space_group": "P-1", "a_b_c_A": [4.689, 5.66, 5.059], "volume_per_formula_unit_A3": 33.56, "mean_bond_A_and_coordination": {"Ta": [1.967, 5.5], "Mg": [2.08, 5.9]}, "framework's_bonds": {"ideal": 72, "lost": 0, "new": 0}, "largest_shift_from_an_ideal_site_A": 0.15, "HSE06_gap_eV": 4.95}}, "run_times": ["a search with the learned potential PET-MAD, 3 runs (36 atoms): 177 to 244 s each on 16 vCPUs (AMD EPYC).", "a search with the learned potential PET-MAD, 3 runs (36 atoms): 164 to 274 s each on 32 vCPUs (AMD EPYC).", "PBEsol relaxation in VASP, 14 runs (36 atoms): 186 to 573 s each on 32 vCPUs (AMD EPYC, Intel Xeon).", "PBEsol forces on displaced atoms in VASP, 13 runs (36 atoms): 592 to 1,579 s each on 32 vCPUs (AMD EPYC, Intel Xeon).", "r²SCAN+rVV10 relaxation in VASP, 3 runs (36 atoms): 526 to 993 s each on 32 vCPUs (AMD EPYC, Intel Xeon).", "PBEsol permittivity and Born charges by perturbation theory in VASP, 3 runs (36 atoms): 703 to 1,259 s each on 32 vCPUs (AMD EPYC).", "r²SCAN+rVV10 forces on displaced atoms in VASP, 10 runs (36 atoms): 681 to 1,563 s each on 32 vCPUs (AMD EPYC, Intel Xeon).", "r²SCAN+rVV10 relaxation under constant forces in VASP (36 atoms): 463 s on 32 vCPUs (AMD EPYC).", "r²SCAN+rVV10 levels on a fine mesh in VASP (36 atoms): 534 s on 32 vCPUs (AMD EPYC).", "PBEsol relaxation under constant forces in VASP (36 atoms): 185 s on 32 vCPUs (AMD EPYC).", "PBEsol levels on a fine mesh in VASP, 4 runs (36 atoms): 255 to 494 s each on 32 vCPUs (AMD EPYC, Intel Xeon).", "LDA relaxation in VASP, 3 runs (36 atoms): 205 to 909 s each on 32 vCPUs (AMD EPYC, Intel Xeon).", "LDA forces on displaced atoms in VASP, 6 runs (36 atoms): 228 to 1,141 s each on 32 vCPUs (AMD EPYC, Intel Xeon).", "LDA permittivity and Born charges by perturbation theory in VASP (36 atoms): 1,453 s on 32 vCPUs (AMD EPYC).", "LDA relaxation under constant forces in VASP (36 atoms): 143 s on 32 vCPUs (AMD EPYC).", "LDA levels on a fine mesh in VASP (36 atoms): 321 s on 32 vCPUs (AMD EPYC).", "HSE06 single point in VASP, 3 runs (36 atoms): 2,697 to 4,474 s each on 32 vCPUs (AMD EPYC).", "dielectric-dependent hybrid single point in VASP (36 atoms): 1,552 s on 32 vCPUs (AMD EPYC)."]}